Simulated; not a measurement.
{"fragment": "Al(N(CH3)2)2", "formula": "AlC4H12N2", "face": "IrAl(110)", "about": "Part of a network of reactions for the thermal atomic layer deposition of IrAl on itself. The slab was cut from the crystal at rev-vdW-DF2's lattice (a = 3.006 Å), and is 6.5 Å thick, with its lowest 50% of atoms held and Al and Ir outermost. In rev-vdW-DF2 it had the lowest surface energy, by only 1 to 3%, of 8 endings of 5 low-index faces that aren't polar, each in its smallest cell, at chemical potentials midway between those of the film's equilibria with its two neighbouring solids. In rev-vdW-DF2's tests of this slab with Cl, CO and an adatom, a finer k-mesh than the energies' moved an energy of adsorption by up to 0.04 eV (2.2%), a wider cell (where the site was the same) by 0.02 eV (1.0%), and more held layers by 0.08 eV (4.1%), where the percentages are of those energies' mean size.", "method": "Plane-wave PAW DFT. rev-vdW-DF2 made the structures and vibrations, from starts that learned potentials proposed, and r²SCAN+rVV10, optB88-vdW and RPBE are single points on those structures. optB88-vdW is close kin to rev-vdW-DF2, so their agreement shows little, and RPBE has no dispersion, so it binds large fragments too weakly. A star marks what is adsorbed. Each fragment is alone in its cell on a clean face, where a film that grows is crowded and rough. Energies are electronic, with no zero-point energy unless they say so. The slab is Al32Ir32, with its lowest 32 atoms held, in a cell of 1.02 nm² by 25 Å, with a dipole correction. Its k-mesh is 2×2 shifted for structures and 3×3 for energies, which are extrapolated from a Gaussian smearing of 0.2 eV. Each energy had a search for lower electronic states. rev-vdW-DF2's also tested for a magnet, and the other methods have spin only where it found one. Free molecules and solids were relaxed in rev-vdW-DF2 too, in cells and meshes of their own, and each method has one cutoff for them and the slab. Atoms count as bonded within 1.22 times the sum of their covalent radii plus 0.1 Å, and hollows of different stacking aren't told apart. Wavenumbers are with the slab held still, so by the reduced mass the stretch of a bond to one of its atoms is too low, by up to about half where that atom is much the lighter.", "search": "The learned potential PET-MAD relaxed 112 starts, which were made by docking it at random sites. It then tried 96 changes to the lowest. Another learned potential relaxed 144 more starts. DFT relaxed 5 of the proposed structures.", "known_errors": ["Against 9 binding energies of H, O and small molecules on Ru, Rh and Ir, derived from measurements, the mean absolute error was 0.33 eV (29% of the mean size) in rev-vdW-DF2, 0.49 (43%) in r²SCAN+rVV10, 0.33 (29%) in optB88-vdW and 0.29 (25%) in RPBE. In rev-vdW-DF2, all of them were too strong. RPBE's error is mostly that of NH₃ and two alkanes, which it binds too weakly or not at all. In rev-vdW-DF2, 7 differences between them of over 0.2 eV (0.61 on average) were 25% off, and 100% had the right sign. So rev-vdW-DF2 missed our pass mark (0.2 eV and 25%, with differences under 50% off and 85% right in sign). Trends between faces are barely tested. No measured case had a halogen, a precursor or a large ligand, or was on Mo or a compound.", "In all 26 whole reactions that were checked against tabulated enthalpies (of metal halides, carbonyls and RuO₄), all four methods put the way from the gaseous precursor to the film too far uphill, by a mean 1.6 to 1.9 eV a molecule (47% to 57% of the mean size). Their spread doesn't show this error, and how it's shared among the steps is unknown.", "A random 75 early fragments were searched again, about three times as hard and from another seed. In rev-vdW-DF2 that found a state over 0.1 eV lower (3% of a mean formation energy) in 6 of them, by at most 0.8 eV. The larger ones among them had had about 50 to 65 starts on PET-MAD, where later ones have 112."], "first_starts_that_became_something_else_on_PET-MAD": {"Al(CH3NCH2)(N(CH3)2)* + H*": 1, "Al(N(CH3)2)* + N(CH3)2*": 1}, "formation_energy_eV": {"reaction": "Al(solid) + 4 CH4(g) + 2 NH3(g) → Al(N(CH3)2)2* + 5 H2(g)", "rev-vdW-DF2": 0.46, "r²SCAN+rVV10": 0.76, "optB88-vdW": 0.15, "RPBE": 2.71, "range": "2.56 eV, 251% of their mean size (0.61 eV without RPBE)", "signs": "agree"}, "in_rev-vdW-DF2": {"bonded": "Al to 2 Al and 2 Ir; N to 1 Al (×2)", "bonds_to_the_slab_Å": {"Al1–Ir(s)": [2.48, 2.48], "Al1–Al(s)": [2.65, 2.65], "N6–Al(s)": [2.16], "N15–Al(s)": [2.16]}, "own_bonds_Å": {"Al1–N6": 1.91, "C2–N6": 1.48, "N6–C7": 1.48, "Al1–N15": 1.91, "C11–N15": 1.48, "N15–C16": 1.48}, "bader_charge_e": 0.44, "bader_charges_e": {"Al1": 2.2, "C2": 0.3, "N6": -1.49, "C7": 0.3, "C11": 0.3, "N15": -1.49, "C16": 0.3}, "work_function_eV": {"clean": 5.22, "with_it": 3.93}, "d_band_centre_of_the_bonded_atoms_when_clean_eV": -1.69, "largest_move_of_a_slab_atom_Å": 0.38, "wavenumbers_cm-1": "78 84 105 120 127 148 187 204 208 244 246 251 262 265 294 334 389 409 413 514 587 898 898 1020 1020 1079 1079 1101 1101 1135 1136 1208 1211 1380 1380 1404 1407 1422 1423 1433 1435 1439 1442 1448 1450 2889 2889 2891 2893 2944 2945 2949 2949 2984 2984 2986 2986", "poses_and_their_eV_above_it_on_the_structures_mesh": [["Al to 2 Al and 2 Ir; N to 1 Al (×2)", 0.0], ["Al to 2 Al and 2 Ir; N to 1 Al", 0.23], ["Al to 2 Al and 2 Ir; N to 1 Ir", 0.59]], "structure_Å": "Al1 0.00 0.00 1.77; C2 -1.17 2.29 3.17; H3 -0.31 2.79 2.71; H4 -2.04 2.97 3.10; H5 -0.95 2.11 4.23; N6 -1.46 1.02 2.47; C7 -2.55 0.32 3.16; H8 -2.72 -0.67 2.71; H9 -2.31 0.17 4.23; H10 -3.49 0.90 3.09; C11 2.55 -0.33 3.17; H12 2.31 -0.19 4.23; H13 2.73 0.65 2.71; H14 3.48 -0.92 3.09; N15 1.45 -1.03 2.47; C16 1.16 -2.30 3.16; H17 0.29 -2.79 2.71; H18 2.02 -2.98 3.09; H19 0.94 -2.12 4.23; Al(s) -1.84 1.30 0.36; Al(s) 1.84 -1.30 0.36; Ir(s) -0.87 -1.23 -0.21; Ir(s) 0.87 1.23 -0.20"}, "run_times": ["a search for a fragment's poses with the learned potential PET-MAD (83 atoms): 463 s on 16 vCPUs (AMD EPYC).", "relaxations with a learned potential, and not DFT (83 atoms): 27 s on one shared H100.", "rev-vdW-DF2 relaxation of a slab, 6 runs (64 to 83 atoms): 18 to 473 s each on 16 vCPUs (AMD EPYC, Intel Xeon).", "rev-vdW-DF2 single point on a slab, with a search for lower electronic states, 3 runs (64 to 83 atoms): 13 to 161 s each on 16 vCPUs (AMD EPYC).", "r²SCAN+rVV10 single point on a slab, with a search for lower electronic states, 2 runs (64 to 83 atoms): 79 to 190 s each on 16 vCPUs (AMD EPYC, Intel Xeon).", "optB88-vdW single point on a slab, with a search for lower electronic states, 2 runs (64 to 83 atoms): 30 to 104 s each on 16 vCPUs (AMD EPYC, Intel Xeon).", "RPBE single point on a slab, with a search for lower electronic states, 2 runs (64 to 83 atoms): 19 to 26 s each on 16 vCPUs (AMD EPYC, Intel Xeon).", "rev-vdW-DF2 force constants of an adsorbate by finite differences in the DFT code, 4 runs (83 atoms): 246 to 1,060 s each on 16 vCPUs (AMD EPYC, Intel Xeon)."]}